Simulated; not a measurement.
{"formula": "Hf2Co2Cu", "space_group": "Immm", "property": "magnetocrystalline anisotropy and orbital moments", "method": {"name": "r²SCAN with spin–orbit coupling, in the projected form, by second variation, summed by tetrahedra", "program": "dft", "known_error": "On 20 ferromagnetic metals in our tests, given their measured structures and orders, it had the measured easy direction for 16 and the anisotropy constant within a factor of two for 10, but another order can reverse its sign. r²SCAN has no unique form for spins that can tilt. On 60 random magnets with small cells, in the DFT code but with smearing, older PAW data and coarser k-meshes, the spin–orbit part in its multicollinear form, which we trust less, differed from the projected form's by a median of 21%, and had the other sign for 6. In the projected form, second variation came within 10% of self-consistent runs for 56 of the 58 of those that had both."}, "notes": ["With so heavy an element, second variation can be a third off a self-consistent result.", "The anisotropy is for 0 K, and includes the dipolar energy. We haven't tested the orbital moments against measurements.", "The remaining notes are on the crystal's structure and ground state.", "r²SCAN puts the magnetic metals Cr, Fe and Co too low in energy beside many of their compounds, so one that has been made can seem unstable, most of all where that element is among its competing phases.", "r²SCAN can give a metal moments that are too large, or that the real one lacks, and can choose the wrong order."], "values": {"anisotropy_constant_MJ_per_m3": 0.015, "anisotropy_energy_meV_per_magnetic_atom": 0.0036, "hard_axis": "b", "direction_is_clear_of_the_k_point_error": false, "orbital_moments_μB": {"spins along a": {"Hf": -0.005, "Co": 0.038}, "spins along c": {"Hf": -0.003, "Co": 0.048}}}, "structure": {"cell": {"a": 4.028, "b": 5.079, "c": 7.352}, "sites": [["Hf", "4i", 0, 0, 0.2896], ["Co", "4g", 0, 0.2836, 0], ["Cu", "2b", 0, 0.5, 0.5]], "relaxed_in": "r²SCAN", "starting_structure": "a calculated one from the Alexandria database"}, "ground_state": {"method": "r²SCAN", "program": "dft", "energy_above_hull_meV_per_atom": 118, "magnetic_order": "antiferromagnetic"}, "notes_on_the_results": {"notes": ["In the calculated order, spins are parallel out to 4.03 Å, and opposed in all of the Co–Co pairs at 4.21 Å and in none at 4.59 Å. The real crystal's pattern can be another.", "Spin–orbit coupling is added to the collinear state by second variation. In r²SCAN the spin moments within atomic spheres are Co ±0.82 μB.", "The easiest direction comes out as a. Spins along c cost 0.0036 meV per magnetic atom more, and along b, the hardest, 0.3312. The barrier between the first two is K = 0.015 MJ/m³, to within about 0.130 from the k-points and how they are summed. K is too near its error, so which direction is easier isn't settled.", "In meV per magnetic atom, the energy along c less that along a is made of −0.062 from spin–orbit coupling in second variation with smearing, +0.061 from removing the smearing and +0.004 from the dipolar fields between the atoms (without a sample's shape). Half the change in each element's spin–orbit energy is Hf +0.013, Co −0.079, Cu +0.001. That splits what two elements cause together equally between them, and would add up to the first part if second order were exact. The shares leave out what removing the smearing adds, so they are at best a rough guide to which element causes the anisotropy.", "Orbital moments are means over a site's atoms, projected on orthogonalised (Löwdin) atomic orbitals, in second variation, and positive where parallel to the atom's spin.", "The dipolar part is summed over the spin density of the run without spin–orbit coupling. It leaves out each atom's field on itself, taking an atom to be all the points that lie nearest to it. With touching spheres as the atoms, it would be +0.0054 meV per magnetic atom, in place of +0.0044.", "In its projected form, r²SCAN sees the spin density only along the direction that is being tested, so a tilt of the spins away from that direction has no exchange field.", "The finest k-mesh has 8,640 points. The directions' energies are summed on it by tetrahedra, which have no smearing but converge more slowly with the k-mesh. The density, the spin and orbital moments and the elements' shares have a Gaussian smearing of 0.1 eV. The PAW data and the cutoff, of 561 eV, are the defaults of the DFT code."]}, "run_times": {"this_property": ["r²SCAN single point (10 atoms, 320 k-points, spin-polarised): 28 s on 8 vCPUs (Intel Xeon).", "NumPy and SciPy, dipolar sum over the spin density: 3 s on 8 vCPUs (Intel Xeon).", "r²SCAN single point with force-theorem magnetic anisotropy, continued from the converged state, 2 runs (10 atoms, 320 k-points, spin-polarised): 3.8 min (2,560-point k-mesh for the non-self-consistent bands) and 8.9 min (8,640-point k-mesh for the non-self-consistent bands) on 8 vCPUs (Intel Xeon).", "Together these used 1.8 vCPU-hours."]}}